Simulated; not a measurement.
{"formula": "Ti5CuSb2", "space_group": "I4/mcm", "property": "electric field gradients and quadrupole couplings", "method": {"name": "r²SCAN", "program": "dft", "known_error": "In our tests on 74 crystals, none a known magnet or with a U, 83 quadrupole couplings lay typically 10% from the measured ones, but small ones can be far off, and in four salts with nearly degenerate d orbitals Fe's Mössbauer splittings were mostly 1.6 to 3 times too large."}, "notes": ["The gradients are for atoms at rest. Vzz is the tensor's principal value of largest size. A coupling is the size of eQVzz/h, for the isotope's tabulated quadrupole moment Q (Stone, IAEA, INDC(NDS)-0833, 2021). A site's number counts its element's sites in the structure's order.", "Spin–orbit coupling is left out, which can move the gradients at and beside Sb. In our tests it moved some heavy elements' by next to nothing, and Bi's in Bi₂Se₃ by over half.", "The gradients are those of the magnetic state, whose order, uneven filling of the orbitals or slight distortion can give a site a gradient or an asymmetry that the structure's symmetry forbids. Where it makes a site's atoms differ, the largest is given. An NQR line leaves out the hyperfine field of that order, which would split it."], "caution": "Some of these results are doubtful; see the notes after them.", "values": {"sites": {"Ti1": {"Vzz_1e21_V_per_m2": -1.31, "asymmetry": 0.0, "isotope": "49Ti", "quadrupole_coupling_size_MHz": 7.81, "highest_NQR_line_MHz": 1.67}, "Ti2": {"Vzz_1e21_V_per_m2": -1.62, "asymmetry": 0.62, "isotope": "49Ti", "quadrupole_coupling_size_MHz": 9.66, "highest_NQR_line_MHz": 1.99}, "Cu": {"Vzz_1e21_V_per_m2": 2.95, "asymmetry": 0.0, "Vzz_axis": "along c (towards a neighbouring Cu)", "isotope": "63Cu", "quadrupole_coupling_size_MHz": 15.7, "highest_NQR_line_MHz": 7.85}, "Sb": {"Vzz_1e21_V_per_m2": 12.0, "asymmetry": 0.81, "isotope": "121Sb", "quadrupole_coupling_size_MHz": 158, "highest_NQR_line_MHz": 43.0}}}, "structure": {"cell": {"a": 10.418, "c": 5.123}, "sites": [["Ti", "4b", 0, 0.5, 0.25], ["Ti", "16k", 0.0735, 0.2135, 0], ["Cu", "4a", 0, 0, 0.25], ["Sb", "8h", 0.1641, 0.6641, 0]], "relaxed_in": "r²SCAN", "starting_structure": "a calculated one from the Materials Project"}, "ground_state": {"method": "r²SCAN", "program": "dft", "energy_above_hull_meV_per_atom": 17, "magnetic_order": "antiferromagnetic"}, "notes_on_the_results": {"notes": ["By Löwdin's projections, Cu's d orbitals hold 9.63 electrons, and dxy + dx²−y² − (dxz + dyz)/2 − dz² is 0.00, with z along the axis of Vzz. These counts move charge from anions to cations, so they compare only between sites with like neighbours, and to about 0.03 electron. A positive imbalance makes Vzz more positive, but uneven p orbitals, which aren't counted, often outweigh it.", "At Ti1, Ti2 and Sb, a coarser mesh of k-points may change the gradient by up to a quarter, or by 0.04 × 10²¹ V/m² where it is small.", "Where the asymmetry is near 1, Vzz's sign and axis say little.", "The remaining notes are on the crystal's structure and ground state.", "DFT often gives a metal weak moments that the real one lacks, so this one's may not be real."]}, "run_times": {"this_property": ["r²SCAN single point with electric field gradients, 2 runs (32 atoms, spin-polarised): 54 s (90 k-points) and 95 s (180 k-points) on 16 vCPUs (AMD EPYC).", "r²SCAN single point (32 atoms, 160 k-points, spin-polarised): 92 s on 16 vCPUs (AMD EPYC).", "Together these used 64 vCPU-minutes."]}}